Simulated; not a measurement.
{"formula": "Y2Sc3Rh2", "space_group": "C2/m", "property": "surface energy and work function", "of": {"face": "(0 1 0)", "termination": "Y2Sc3Rh2, with Y2Sc3Rh2 at 1.84 Å beneath it as cut"}, "method": {"name": "r²SCAN on a slab", "program": "dft", "known_error": "In our r²SCAN tests, work functions were 0.2 eV too low on average and up to 0.7 (37 faces of 16 crystals), and five elements' mean surface energies within 21% of measurement; compounds' are untested."}, "notes": ["The surface stress is rough: in our test on one face of a metal, it went from 0.8 to 1.9 N/m with the mesh and the thickness.", "The slab is bare and stoichiometric. A learned potential (PET-OMat) chose its cut and starting positions, from which r²SCAN relaxed it. A reconstruction may have been missed, and no other thickness was tried."], "caution": "Some of these results are doubtful; see the notes after them.", "structure": {"cell": {"a": 11.548, "b": 3.687, "c": 8.504, "beta": 117.33}, "sites": [["Y", "4i", 0.343, 0, 0.2025], ["Sc", "2a", 0, 0, 0], ["Sc", "4i", 0.1226, 0, 0.4334], ["Rh", "4i", 0.3364, 0, 0.7633]], "relaxed_in": "r²SCAN", "starting_structure": "a calculated one from the Alexandria database", "slab": {"atoms": 42, "thickness_A": 11.1, "surface_cell": {"a": 8.5, "b": 10.75, "gamma": 72.7}}}, "values": {"surface_energy_J_per_m2": 1.23, "work_function_eV": 3.08, "tensile_surface_stress_averaged_over_directions_N_per_m": 1.6, "outer_atoms_move_out_from_slab_middle_A": {"Y": 0.1, "Sc": {"least": -0.19, "greatest": 0.02}, "Rh": -0.39}}, "ground_state": {"method": "r²SCAN", "program": "dft", "energy_above_hull_meV_per_atom": 27, "magnetic_order": "ferromagnetic", "kind_of_order_is_decided_in_this_method": false}, "notes_on_the_results": {"notes": ["The slab loses the crystal's weak moments, of up to 0.09 μB, so its energy is counted from the crystal without them. A run can lose moments even where they would lower its energy, so a slab with moments may be lower.", "The cut breaks 13.8 Y–Sc (3.44 to 3.54 Å), 9.2 Sc–Rh (2.67 to 2.74 Å), 9.2 Sc–Sc (3.21 to 3.69 Å), 6.9 Y–Y (3.62 to 3.69 Å) and 4.6 Y–Rh (2.89 Å) bonds per nm², for the two new faces together.", "The remaining notes are on the crystal's structure and ground state.", "The magnetic order is undecided, since a rougher run with opposed spins, which are slight within the atomic spheres, ended near or below parallel spins and wasn't followed up. DFT often gives a metal weak moments that the real one lacks, so this one's may not be real."]}, "run_times": {"this_property": ["The learned potential PET-OMat, first guess at the structure, which DFT may not use (7 atoms): 7 s on 4 vCPUs (AMD EPYC).", "The learned potential PET-OMat, screening and relaxations of candidate slabs, 3 runs (at most 96 atoms): from 24 s (1 face) to 1.8 min (14 faces) on 16 vCPUs, summing to 3.0 min.", "r²SCAN relaxation in a fixed cell (21 atoms, 50 k-points, spin-polarised, cell with vacuum, 6 steps): 15 s on one H100 GPU.", "r²SCAN relaxation in a fixed cell, 5 runs (spin-polarised, cell with vacuum): from 3.2 min (14 atoms, 60 k-points, 5 steps) to 21 min (42 atoms, 30 k-points, 7 steps) on 16 vCPUs (Intel Xeon), summing to 53 min.", "r²SCAN single point, 3 runs (spin-polarised): from 4.2 min (7 atoms, 1,365 k-points) to 15 min (21 atoms, 105 k-points, cell with vacuum) on 4 vCPUs, summing to 29 min.", "r²SCAN single point, 8 runs: from 47 s (7 atoms, 1,512 k-points) to 9.8 min (42 atoms, 60 k-points, spin-polarised, cell with vacuum) on 16 vCPUs (Intel Xeon), summing to 34 min.", "Together these used 26 vCPU-hours and 15 s of an H100.", "These runs were for 5 cuts of its faces together."]}}